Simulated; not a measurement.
{"formula": "Ta4Ir5Sb5", "space_group": "I-4", "property": "large polarons", "method": {"name": "r²SCAN, by Fröhlich's model and Feynman's solution of it, from the band masses, the Born charges and the vibrations at Γ", "program": "dft", "known_error": "In our tests on six simple semiconductors and halides, the electrons' coupling lay within 20% of the value that follows from measurements in five (listed by Devreese, arXiv:cond-mat/0004497) and was half of it in CuCl (whose measured phonon we took from memory), and holes, edges of d or f bands and compounds of Pb, Bi or Po weren't tested."}, "notes": ["Spin–orbit coupling is left out. Where an edge is made of the levels of Ta or Ir or Sb, other than s levels, it can change that carrier's mass severalfold, and the other values change with the mass.", "Masses are in electron masses, at the polar phonons' energy from each band edge, and α is the Fröhlich coupling. The model leaves out short-range forces, which can trap a carrier whatever its α.", "Here k is in the reciprocal vectors of the cell that is given."], "caution": "Some of these results are doubtful; see the notes after them.", "values": {"electron_frohlich_coupling": 0.302, "electron_polaron_binding_meV": 8.3, "electron_polaron_mass_m_e": 0.63, "hole_frohlich_coupling": 0.352, "hole_polaron_binding_meV": 9.7, "hole_polaron_mass_m_e": 0.8, "mean_longitudinal_polar_phonon_meV": 27}, "structure": {"cell": {"a": 9.732, "c": 6.221}, "sites": [["Ta", "8g", 0.0974, 0.1983, 0.2538], ["Ir", "2a", 0, 0, 0], ["Ir", "8g", 0.1089, 0.715, 0.4758], ["Sb", "2c", 0, 0.5, 0.25], ["Sb", "8g", 0.089, 0.2185, 0.7572]], "relaxed_in": "r²SCAN", "starting_structure": "a calculated one from the Open Quantum Materials Database"}, "ground_state": {"method": "r²SCAN", "program": "dft", "energy_above_hull_meV_per_atom": 0, "magnetic_order": "none"}, "notes_on_the_results": {"notes": ["ε∞ is 16.08 and ε₀ is 22.2, and 1/ε∞ − 1/ε₀, as a mean over directions, is 0.0170. The longitudinal polar modes that screen most lie at about 27 meV.", "Electrons, at the zone-boundary point k = (0.5, 0.5, 0): the conductivity mass is 0.59, and α uses ⟨√m⟩² = 0.63. Summed over the polar modes, α is 0.30, and with a mean phonon of 27 meV the length √(ħ/2mω) is 14.9 Å. The polaron is bound by 8.3 meV, and its mass is 0.63. By direction and band, the masses run from about 0.39 to 1.2 or more, so one mass stands for them only roughly. Another valley at the zone-boundary point k = (1, 0, 0), 0.08 eV further from the gap, is left out.", "Holes, at the zone-boundary point k = (0.5, 0, 0.5): the conductivity mass is 0.75, and α uses ⟨√m⟩² = 0.86. Summed over the polar modes, α is 0.35, and with a mean phonon of 27 meV the length √(ħ/2mω) is 12.7 Å. The polaron is bound by 9.7 meV, and its mass is 0.80. With the band's anisotropy, the coupling is taken to add to the polaron's mass as α = 0.41 would in a round band. By direction and band, the masses run from about 0.39 to 1.8 or more, so one mass stands for them only roughly.", "With so narrow a calculated gap, ε∞ and a light band's mass can be far off, and the polarons' values with them.", "The remaining notes are on the crystal's structure and ground state.", "Without spin–orbit coupling, a narrow gap in r²SCAN of a compound of Sb, Te, Hg or Tl can be too wide as well as too narrow."]}, "run_times": {"this_property": ["r²SCAN DFPT Γ-point phonons, permittivity and Born charges with their ground state (14 atoms, 48 k-points, further k-points of its own for the field's response): 42 s on 16 vCPUs (AMD EPYC).", "r²SCAN single point with band energies, 2 runs (14 atoms, 32 k-points): 21 s (bands at 91 k-points) and 22 s (bands at 189 k-points) on 16 vCPUs (AMD EPYC).", "r²SCAN single point with band energies, 3 runs (14 atoms, 32 k-points, bands at 3 k-points): 10 to 12 s each on 4 vCPUs (Intel Xeon), summing to 33 s.", "Together these used 25 vCPU-minutes."]}}